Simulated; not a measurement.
{"formula": "Li4Ca2MgSi2N6", "space_group": "C2/m", "property": "point defect", "of": {"defect": "P on Si's site"}, "method": {"name": "r²SCAN supercell at one k-point, searched from several starting structures in PBEsol, relaxed in VASP, given its energies by single points in our DFT code, corrected for its size, and set against HSE06's band edges", "program": "VASP 6.6.1 for the supercells' structures, with our DFT code for their energies, our DFT code for the band edges and the permittivity, and pydefect 0.10.1 for the correction", "known_error": "Twenty donors' levels were 0.15 eV from measured ones on average, but the seven deeper than 0.1 eV were 0.4 off and the worst 1.4; formation energies were 0.5 eV off for Schottky and Frenkel pairs, nearly all in halides, and a like calculation of neutral oxygen vacancies was 0.8 eV off. All those tests but the oxygen vacancies' had VASP's energies for the supercells, and not our DFT code's. The cells weren't relaxed again in our DFT code, which would usually change the energies only slightly."}, "notes": ["Charges from +1 to −1 were calculated, in a supercell of 90 atoms whose images lie 9.8 Å apart. There, at one mean-value k-point, away from Γ, VASP relaxed eleven defect structures with PBEsol, and then, with r²SCAN, the best at each charge that the defect held. A relaxation stops, often at its first step in the second functional, once it is predicted to gain under 4 meV more in the first or 8 meV in the second, and that gain is counted. One that runs out of steps may have up to 50 meV left. The size correction (after Kumagai and Oba) uses a static permittivity of 10 to 31 by axis.", "The remaining notes are on the crystal's structure and ground state.", "The gap in r²SCAN is typically 20 to 30% too narrow, by our tests."], "caution": "Some of these results are doubtful; see the notes after them.", "structure": {"cell": {"a": 5.876, "b": 9.774, "c": 5.597, "beta": 94.88}, "sites": [["Li", "8j", 0.1611, 0.1711, 0.6244], ["Ca", "4g", 0, 0.3221, 0], ["Mg", "2a", 0, 0, 0], ["Si", "4i", 0.3213, 0, 0.3674], ["N", "4i", 0.378, 0, 0.6873], ["N", "8j", 0.1776, 0.1442, 0.2521]], "relaxed_in": "r²SCAN", "starting_structure": "a calculated one from the Materials Project"}, "values": {"host_band_gap_eV": 4.59, "stable_charges": [1, -1], "further_charges_may_be_stable": true, "transition_levels": [{"charges": "+1/-1", "above_valence_band_eV": 3.56, "below_conduction_band_eV": 1.03}], "formation_energy_with_fermi_level_at_valence_band_top_eV": {"+1": -1.62, "-1": 5.49}, "formation_energy_with_fermi_level_in_mid_gap_eV": 0.67, "growth_for_these_energies": {"favours_the_defect": "most", "chemical_potentials_from_elements_at_0_K_eV": {"P": -1.83, "Si": -2.25}, "in_equilibrium_with": ["solid CaMg₃SiN₄ from the Materials Project", "solid LiCaP from the Materials Project", "solid Ca₂PN₃ from the Materials Project", "solid Li₇PN₄ from the Materials Project", "solid MgSiN₂ from the Materials Project"]}}, "ground_state": {"method": "r²SCAN", "program": "our DFT code", "energy_above_hull_meV_per_atom": 0, "magnetic_order": "none"}, "notes_on_the_results": {"notes": ["Aligned by the mean electrostatic potential, HSE06's valence-band top lies 0.61 eV below r²SCAN's, and its conduction-band bottom 0.18 eV above r²SCAN's, whose gap is 3.80 eV with the supercell's settings. Unless it is said below, a deep level stays put while those edges move, so its depth changes by that edge's shift.", "The formation energies and levels are from single points in our DFT code with r²SCAN, at the same k-point, on the structures that VASP relaxed: the perfect cell's and the defect's at charges of +1, 0 and −1, and also as the trapped electron distorts it. The elements' energies are our DFT code's too, as the chemical potentials are. The structures, the spins, the orbitals that decide which states count and the relaxation that follows a capture are VASP's. So are r²SCAN's own gap and band edges above.", "The level (+1/−1) takes more than one electron at once, but there the charge 0 lies 0.03 eV higher with its electron self-trapped (and its self-interaction taken out), so near that a negative U isn't shown.", "At a charge of +1, it has 4 N at 1.65 to 1.72 Å, where Si had 4 N at 1.74 to 1.82 Å. At a charge of −1, it has 3 N at 1.69 to 1.74 Å, where Si had 4 N at 1.74 to 1.82 Å (of which 1 N is now 3.24 Å away), and lies 0.9 Å off the site.", "The following capture's numbers are only for information, and aren't settled, since one of its two states is never stable. At a charge of 0 the defect can capture a hole from the valence-band top, which frees 3.59 eV. The atoms then move, by 4.8 amu^½ Å in mass-weighted distance, and give 2.35 eV to phonons, so the emission peaks at 1.24 eV. Of that relaxation, 0.31 eV is the correction for the cell's size, mostly for the ions' polarisation beyond it. The motion and its forces are only those within the cell. By the forces that set off that motion, the phonons' mean energy is 48 meV, and so the Huang–Rhys factor is 49. That makes the band 0.79 eV wide at half its height in the cold, and 0.92 eV at 300 K. The two states' parabolas cross 0.16 eV up, which is the classical barrier to capture without light. Any error in HSE06's gap passes into these energies. This capture is at the level (+1/0), 3.59 eV above the valence-band top and 1.00 eV below the conduction-band bottom. That isn't among the levels above, since the state at a charge of 0 misses being stable by 0.03 eV where it comes nearest. In that state the electron traps itself. 26% of its orbital is on one P, with 50% in all on three N nearby. The P's 4 bonds to N, of 1.65 to 1.72 Å, change by between −0.02 and +0.78 Å. The P moves 0.25 Å relative to those neighbours. A bond breaks between one N and one P, which part from 1.72 to 2.50 Å.", "With the Fermi level at the valence-band top, the formation energy is 1.97 eV at a charge of 0. By these runs that charge is never stable.", "N₂ is taken as no richer than at 1000 K and 1 bar, and all else is at 0 K. With the Fermi level less than 1.62 eV above the valence-band top its energy is below zero, so it would form until it had pushed the Fermi level back.", "Only the nearest neighbours are listed, so longer bonds may be left out. HSE06 often makes so wide a gap too narrow, by a few tenths of an eV or, in the widest, by over 2 eV, so levels may lie further from one edge or both than is given, and one just inside the true gap may be missed. The edges' error also passes into the formation energies of charged states, and of those with a shallow or localised carrier."]}, "run_times": {"this_property": ["Our DFT code, r²SCAN single point (15 atoms, 60 k-points): 8 s on 4 vCPUs (AMD EPYC).", "Our DFT code, HSE06 single point with band energies (15 atoms, 36 k-points, bands at 5 k-points): 34 s on 16 vCPUs (AMD EPYC).", "Our DFT code, r²SCAN single point with band energies (15 atoms, 126 k-points, bands at 4 k-points): 12 s on 4 vCPUs (AMD EPYC).", "Our DFT code, r²SCAN DFPT Γ-point phonons, permittivity and Born charges with their ground state (15 atoms, 60 k-points, further k-points of its own for the field's response): 26 s on 16 vCPUs (AMD EPYC).", "Our DFT code, r²SCAN DFPT Γ-point phonons with their ground state (15 atoms, 240 k-points): 39 s on 16 vCPUs (AMD EPYC).", "pydefect, finite-size charge corrections, 15 runs: 2 to 4 s each on 4 vCPUs, summing to 34 s.", "Our DFT code, r²SCAN single point, 5 runs (90 atoms, 1 k-point): from 20 s (charged cell) to 45 s (spin-polarised) on 4 vCPUs (Intel Xeon), summing to 2.2 min.", "Our DFT code, r²SCAN single point with band energies (15 atoms, 126 k-points, bands at 16 k-points): 13 s on 4 vCPUs (Intel Xeon).", "Its runs, timed or not, include those on the perfect crystal, and any on an element, but not those behind its hull of competing phases."]}}